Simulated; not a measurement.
{"film": "amorphous In–Ga–Zn oxide (In:Ga:Zn = 1:4:1)", "defect": "two H in an oxygen vacancy", "method": "Plane-wave PAW DFT in VASP 6.6.1, with the potentials In_d, Ga_d_GW, Zn, O and H, at 450 eV, in a periodic amorphous cell of about 72 metal atoms, made self-consistent at the one k-point (¼, ¼, ¼). Each run begins with a rough one in PBEsol, which in a charged cell gives a BRMIX warning, as it starts from neutral atoms. Every run is a single point at a structure that r²SCAN relaxed in our DFT code, in a cell that a learned potential had quenched. A defect's structure is a minimum from a search about one site. It needn't be the lowest there, nor its charge the stable one. The cell has one defect for about 100 O, and a uniform background cancels any charge. Its O are matched to the perfect film's by the least movement, which also names any vacant site, and a distance from the defect is from the nearest of that site and its H. r²SCAN and LAK are meta-GGAs, and HSE06 is a screened hybrid. A quadrupole coupling, as NMR sees it, is C_Q = eQV_zz/h, where V_zz is the largest principal value in size of the electric field gradient at the nucleus, with the atoms at rest and no spin. η is that tensor's asymmetry, from 0 to 1, and near 1 the sign of C_Q means little. Q is 2.85783 for ²H, −25.58 for ¹⁷O, 772 for ¹¹⁵In, 107 for ⁷¹Ga and 122 for ⁶⁷Zn, in mb (Pyykkö, Mol. Phys. 116, 1328, 2018), the last good to 8%. The cores are frozen, so their polarisation is left out. The atoms described are any H, any hydroxyl's O, the nearest metal to any H on metal and, where electrons are trapped, the nearby metal or pair of metals whose spheres gain most s electrons in r²SCAN. Beside an H, those must also match the metals that hold the electrons in our DFT code. If that leaves no O or no metal, the most changed one is added, which is that within 4 Å whose 1s level the defect moves most, up or down. In, Ga and Zn count as bonded to O within 2.65, 2.35 and 2.5 Å, and to H within 2.45, 2.2 and 2.25, and H to O within 1.3.", "film's_making": "The film is modelled by 8 cubic, periodic and stoichiometric cells of 174 atoms, with no surface and no hydrogen of their own. A learned potential cooled each from a melt, at 10 K/ps from 1,900 to 700 K, at no pressure. r²SCAN relaxed the cells to zero pressure, though a cube keeps a shear stress of about 1 GPa, and aged them: it put a vacancy (neutral, and +2) or a proton at each O, or a hydride beside each metal atom, relaxed, undid that and relaxed again, and kept any form that was over 0.04 eV lower with no O–O or metal–metal bond. A wider search can still find lower ones. A sputtered or ALD film isn't made so, and its structure may differ.", "known_errors": "Against PySCF's r²SCAN with all electrons in 11 small molecules, the gradients at In, Ga and Zn were on average 10 to 12% too small with the usual potentials, and 2 to 4% with semicore ones, which free the next s and p shells. With either they were about 4% too small at O, and 3% too large at H. In four cells of amorphous InGaZnO₄, semicore potentials raised In's by 10%, Ga's by 9% and Zn's by 4%. No value here is corrected for that. In five defects' cells with the usual potentials, a cutoff of 600 eV or four k-points moved an element's in r²SCAN by under 1% on average. No larger cell was tried, and no second code has repeated a film.", "lab_check": "Against seven measured couplings of Zn, Ga and O in crystalline oxides and hydroxides, r²SCAN's median miss was 20%, which misses our bar of 15%, LAK's 20% and HSE06's 18%. r²SCAN's were 20 to 26% too small at three Ga, 43% at the one Zn, and up to 17% too large at three O. With semicore potentials, which we tried afterwards, its median miss was 18%. We found none at In or H, or in a film.", "series": "Quadrupole couplings: pairs of H in oxygen vacancies in amorphous In–Ga–Zn oxide (In:Ga:Zn = 1:4:1)", "cell": {"name": "cell 2, site 164", "atoms_with_no_defect": "In12 Ga48 Zn12 O102", "side_Å": 12.82, "film's_density_g/cm³": 5.53}, "charge": "0", "hydrogen_is": "two H on metals", "metals_about_the_vacant_site_in_the_perfect_film": "Ga3", "atoms_within_4_Å_of_the_defect_or_described_below,_by_their_numbers_in_this_cell,_xyz_in_Å": "the vacant site: -0.44 0.01 1.56; H 173: 0.00 0.00 0.00; H 174: -0.81 -0.12 1.86; Ga 13: -0.50 -1.43 0.41; Ga 52: -2.13 0.29 2.67; Zn 71: 0.31 1.11 -1.35; O 155: 2.11 0.00 -0.93; Ga 26: 0.67 1.23 3.30; O 79: -1.14 1.41 3.77; O 167: -1.63 1.52 -1.18; O 137: 0.07 -2.51 1.93; O 84: 0.54 -2.52 -0.72; O 88: -3.02 -1.36 2.75; Ga 33: 1.45 -1.56 2.86; O 169: 2.22 0.18 2.47; O 103: -3.36 1.11 1.54; O 154: 0.59 -0.66 4.35; O 144: -2.21 -1.92 0.01; O 80: 1.09 2.59 2.12; Ga 34: 3.06 -0.05 0.70; Ga 57: -2.54 2.12 0.26; O 141: 0.99 3.06 -0.88; Ga 15: 1.09 -2.12 -2.44; O 106: -1.59 3.24 1.33; O 145: 0.50 0.95 -3.29; O 105: 2.55 -2.05 1.29; Ga 56: -3.73 -1.94 1.11; O 127: -0.50 -1.54 -3.19; Zn 60: 0.17 3.73 0.84; O 96: -1.58 -2.82 4.66; Ga 36: 1.71 -3.58 0.35", "nuclei": [{"nucleus": "²H of atom 173", "is": "an H on metal", "neighbours_(and_how_many_O_each_metal_has)": "Ga at 1.57 Å (3 O), Zn at 1.77 Å (4 O); nearest O at 2.30 and 2.52 Å; H at 2.03 Å", "C_Q_MHz": {"r²SCAN": 0.097, "LAK": 0.1, "HSE06": 0.099}, "η": {"r²SCAN": 0.13, "LAK": 0.12, "HSE06": 0.14}}, {"nucleus": "²H of atom 174", "is": "an H on metal", "neighbours_(and_how_many_O_each_metal_has)": "Ga at 1.60 Å (3 O), Ga at 1.98 Å (3 O); nearest O at 2.47 and 2.55 Å; H at 2.03 Å", "C_Q_MHz": {"r²SCAN": 0.071, "LAK": 0.074, "HSE06": 0.072}, "η": {"r²SCAN": 0.33, "LAK": 0.33, "HSE06": 0.34}}, {"nucleus": "¹⁷O of atom 155", "is": "the most changed O within 4 Å", "neighbours_(and_how_many_O_each_metal_has)": "Ga at 1.83 Å (4 O), Ga at 1.89 Å (5 O), Zn at 2.16 Å (4 O)", "from_the_defect_Å": 2.3, "in_the_perfect_film": "Ga at 1.87 Å (4 O), Ga at 1.91 Å (5 O), Zn at 2.04 Å (4 O)", "moved_from_there_Å": 0.18, "in_the_perfect_film_in_r²SCAN": {"C_Q_MHz": 5.78, "η": 0.27}, "C_Q_MHz": {"r²SCAN": 4.84, "LAK": 4.61, "HSE06": 4.99}, "η": {"r²SCAN": 0.22, "LAK": 0.24, "HSE06": 0.23}}, {"nucleus": "⁷¹Ga of atom 13", "is": "the nearest metal to an H on metal", "neighbours": "O at 1.83, 1.88 and 1.95 Å; H at 1.57 and 1.98 Å; nearest metal Zn at 3.02 Å", "from_the_defect_Å": 1.57, "in_the_perfect_film": "O at 1.82, 1.83, 1.84 and 1.94 Å; nearest metal Ga at 2.96 Å", "moved_from_there_Å": 0.24, "in_the_perfect_film_in_r²SCAN": {"C_Q_MHz": 24.0, "η": 0.42}, "C_Q_MHz": {"r²SCAN": -19.5, "LAK": -19.6, "HSE06": -20.1}, "η": {"r²SCAN": 0.8, "LAK": 0.8, "HSE06": 0.8}}, {"nucleus": "⁷¹Ga of atom 52", "is": "the nearest metal to an H on metal", "neighbours": "O at 1.86, 1.86 and 1.88 Å; H at 1.60 Å; nearest metal Ga at 3.02 Å", "from_the_defect_Å": 1.6, "in_the_perfect_film": "O at 1.83, 1.85, 1.87 and 1.92 Å; nearest metal Ga at 2.89 Å", "moved_from_there_Å": 0.11, "in_the_perfect_film_in_r²SCAN": {"C_Q_MHz": -20.4, "η": 0.94}, "C_Q_MHz": {"r²SCAN": 18.2, "LAK": 18.2, "HSE06": 18.8}, "η": {"r²SCAN": 0.77, "LAK": 0.77, "HSE06": 0.79}}], "other_atoms_within_4_Å": {"columns": "the atom (and its neighbours), its distance from the defect in Å, C_Q in MHz in the perfect film in r²SCAN, the same here in r²SCAN, LAK and HSE06, and η here in r²SCAN", "rows": ["Zn 71 (4 O and 1 H, was 4 O) 1.77 17.9 14.9 15.3 15.4 0.57", "Ga 26 (5 O) 2.39 -19.9 20.6 20.8 21.3 0.72", "O 79 (InGa2) 2.47 6.25 6.23 5.89 6.42 0.48", "O 167 (InGaZn) 2.52 5.31 5.31 4.90 5.52 0.43", "O 137 (InGa2, was InGa3) 2.55 1.52 3.79 3.59 3.95 0.24", "O 84 (Ga3) 2.68 5.91 5.06 4.79 5.23 0.48", "O 88 (InGa2) 2.69 5.50 5.87 5.56 6.05 0.51", "Ga 33 (5 O) 2.78 -17.8 9.3 9.4 9.6 0.96", "O 169 (Ga4) 2.81 2.43 2.55 2.46 2.61 0.86", "O 103 (Ga2Zn) 2.85 4.93 5.07 4.83 5.19 0.42", "O 154 (InGa3, was InGa2) 2.91 4.91 5.04 4.79 5.17 0.24", "O 144 (Ga2Zn) 2.93 3.95 4.33 4.06 4.46 0.78", "O 80 (Ga2Zn) 3.04 4.81 5.15 4.81 5.35 0.70", "Ga 34 (5 O) 3.14 8.1 5.5 5.3 5.6 0.63", "Ga 57 (4 O) 3.25 22.8 -23.1 -23.2 -24.1 0.91", "O 141 (InGaZn2) 3.33 -3.05 -2.92 -2.78 -3.07 0.34", "Ga 15 (4 O) 3.41 -7.9 -10.0 -10.2 -10.4 0.73", "O 106 (Ga2Zn) 3.44 5.07 5.02 4.74 5.13 0.67", "O 145 (Ga2Zn) 3.46 4.96 4.98 4.64 5.18 0.14", "O 105 (Ga4) 3.52 3.14 3.30 3.15 3.40 0.50", "Ga 56 (4 O) 3.53 25.6 24.3 24.1 24.8 0.61", "O 127 (Ga3) 3.58 5.55 5.47 5.11 5.66 0.50", "Zn 60 (5 O) 3.83 -8.0 -8.3 -8.4 -8.5 0.22", "O 96 (In3) 3.97 6.25 6.42 5.91 6.69 0.17", "Ga 36 (5 O, was 6 O) 3.98 14.1 14.2 14.4 14.7 0.58"]}, "run_times": ["r²SCAN ground state, with core levels and field gradients, in VASP, 2 runs (174 to 175 atoms): 686 to 726 s each on 16 vCPUs (AMD EPYC, Intel Xeon).", "LAK ground state, with core levels and field gradients, in VASP (175 atoms): 990 s on 16 vCPUs (AMD EPYC).", "HSE06 ground state, with core levels and field gradients, in VASP (175 atoms): 3,683 s on 16 vCPUs (AMD EPYC)."]}